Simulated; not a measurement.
{"formula": "RbMn(CN)3", "space_group": "P2_1/c", "property": "relaxed structure and formation energy", "method": {"name": "r²SCAN", "program": "dft", "known_error": "On compounds other than oxides and halides in our tests, it missed measured formation enthalpies by 0.06 eV per atom and volumes by 1.6% on average. Its competing phases and elements may have used one too. Put on one zero, their energies agreed within 0.13 meV per atom in nine of ten, but about one magnetic run in fifty ended in another state."}, "notes": ["DFT took every step of the relaxation. No distortion of lower symmetry was looked for, except any that an order of spins or orbitals brings, so the crystal may be unstable against one.", "The hull is built from a list of measured and predicted phases of these elements, in the same method. Most of those were relaxed by a learned potential and then loosely by DFT, which in a few left the potential's cell as it was.", "In our tests the cohesive energies of 22 transition metals missed by 0.4 eV per atom on average, and a compound carries its elements' errors in proportion.", "A label such as Mn1 counts that element's sites, in the structure's order.", "Our list of phases has no other structure of this formula, so none was compared.", "r²SCAN can choose the wrong magnetic order, or give one to a crystal that really has none."], "caution": "Some of these results are doubtful; see the notes after them.", "structure": {"cell": {"a": 6.989, "b": 7.459, "c": 12.346, "beta": 123.81}, "sites": [["Rb", "4e", 0.2272, 0.0632, 0.7471], ["Mn", "2a", 0, 0, 0], ["Mn", "2d", 0.5, 0, 0.5], ["C", "4e", 0.2548, 0.1528, 0.4731], ["C", "4e", 0.3227, 0.7152, 0.9719], ["C", "4e", 0.3644, 0.0103, 0.3151], ["N", "4e", 0.1074, 0.2475, 0.4575], ["N", "4e", 0.2154, 0.6546, 0.4547], ["N", "4e", 0.2849, 0.0204, 0.203]], "relaxed_in": "r²SCAN", "before_relaxation": {"source": "a measured one from the Crystallography Open Database", "space_group": "P2_1/c", "cell": {"a": 7.213, "b": 7.449, "c": 12.658, "beta": 124.67}, "sites": [["Rb", "4e", 0.2362, 0.0481, 0.7493], ["Mn", "2a", 0, 0, 0], ["Mn", "2d", 0.5, 0, 0.5], ["C", "4e", 0.253, 0.1504, 0.4748], ["C", "4e", 0.3319, 0.7091, 0.9799], ["C", "4e", 0.3653, 0.0087, 0.3185], ["N", "4e", 0.1158, 0.2466, 0.4609], ["N", "4e", 0.2166, 0.6563, 0.4606], ["N", "4e", 0.2809, 0.0118, 0.2091]]}}, "values": {"formation_energy_eV_per_atom": -0.216, "energy_above_hull_meV_per_atom": 114, "cohesive_energy_eV_per_atom": 5.36, "band_gap_eV": 0.36, "gap_is_direct": false, "least_direct_gap_eV": 0.57, "density_g_per_cm3": 2.71, "volume_Å3_per_atom": 16.71, "magnetic_order": "ferrimagnetic", "kind_of_order_is_decided_in_this_method": true, "net_moment_μB_per_formula_unit": 2.0, "dimensions_of_bonding": 3, "is_polar": false, "nearest_neighbours_Å": {"C–N": 1.17, "Mn–C": 1.93, "Mn–N": 2.17, "Rb–N": 3.07}, "neighbours": {"Rb": "8 N at 3.07 to 3.64 Å and 8 C at 3.29 to 3.58 Å [1 more C at 3.80 Å]", "Mn1": "6 N (2 at 2.17 and 4 at 2.20 Å) [MnN₆ octahedron]", "Mn2": "6 C (4 at 1.93 and 2 at 1.94 Å) [MnC₆ octahedron]", "C1 and C2": "1 N at 1.17 Å, 1 Mn at 1.93 to 1.94 Å (N–C–Mn 179 to 180°) and 3 Rb at 3.34 to 3.58 Å", "C3": "1 N at 1.17 Å, 1 Mn at 1.93 Å (N–C–Mn 178°) and 2 Rb at 3.29 and 3.39 Å", "N1 and N2": "1 C at 1.17 Å, 1 Mn at 2.20 Å (C–N–Mn 148 to 150°) and 3 Rb at 3.07 to 3.64 Å", "N3": "1 C at 1.17 Å, 1 Mn at 2.17 Å (C–N–Mn 152°) and 2 Rb at 3.17 and 3.22 Å"}, "lowest_mixture_of_other_formulas": [{"formula": "MnCN2", "space_group": "P6_3/mmc", "share_of_atoms": 0.5, "formation_energy_eV_per_atom": -0.31, "structure_is_from": "our own calculations"}, {"formula": "Rb2CN2", "space_group": "C2/m", "share_of_atoms": 0.312, "formation_energy_eV_per_atom": -0.561, "structure_is_from": "the Materials Project"}, {"formula": "C", "share_of_atoms": 0.188}], "energy_above_that_mixture_meV_per_atom": 114}, "measured": ["Measured at 293 K: a = 7.213 Å, b = 7.449 Å, c = 12.658 Å and β = 124.67° (Her et al., Inorganic Chemistry, 2010; COD 4314774). The relaxed volume is 4.4% smaller. In the measured cell, the relaxed fractional coordinates put every atom within 0.13 Å of its measured place. One C atom's nearest N in the measured crystal lies at 1.24 Å, and in the relaxed one those two lie 1.17 Å apart. Either the calculation or the measurement may be at fault, since published coordinates are often much less sure than the cell.", "Measured: volume 17.48 Å³/atom (293 K, diffraction)."], "notes_on_the_results": {"notes": ["Started from a learned potential's guess instead, DFT ends with 8 of the 32 atoms over 0.15 Å from the places that are given, by up to 0.22 Å for N, in a cell that is strained by up to 4%, and with other spins. That is 339 meV higher for all 32 atoms together, though on another k-mesh.", "The formation energy is relative to bcc Rb, antiferromagnetic δ-Mn (lower in r²SCAN than its usual form), graphite and N₂ molecules.", "The MnCN₂ in the mixture lies 6 meV per atom below a measured form, which is in space group R-3m (COD 1100721).", "The relaxed crystal is itself among the listed phases, and the Materials Project or the COD lists a sample in its space group.", "The band gap is indirect, from Γ to the zone-boundary point k = (0.5, 0, 0). Both edges of the gap belong to the majority spin. The least direct gap within one spin lies at a point near k = (0.24, 0.27, 0.21). Here k is in the reciprocal axes of the conventional cell.", "Without a U, the gap in r²SCAN of a compound with moments on an open d shell can be several times too narrow."]}, "run_times": {"relaxation_and_ground_state": ["The learned potential PET-OMat, first guess at the structure, which DFT may not use (32 atoms): 11 s on 4 vCPUs (Intel Xeon).", "r²SCAN single point, 67 runs: from 11 s (32 atoms, 36 k-points, spin-polarised, light settings) to 2.4 min (64 atoms, 48 k-points, spin-polarised, light settings) on 16 vCPUs, summing to 54 min.", "r²SCAN relaxation, 19 runs (spin-polarised): from 36 s (32 atoms, 36 k-points, 6 steps) to 8.6 min (64 atoms, 16 k-points, 17 steps) on 16 vCPUs (AMD EPYC), summing to 38 min.", "r²SCAN single point, 9 runs (spin-polarised): from 28 s (32 atoms, 36 k-points, light settings) to 3.6 min (64 atoms, 50 k-points, light settings) on 16 vCPUs (AMD EPYC), summing to 12 min.", "r²SCAN relaxation (32 atoms, 36 k-points, spin-polarised, 5 steps): 3.1 min on 16 vCPUs (AMD EPYC).", "r²SCAN single point with band energies, 3 runs (32 atoms, 72 k-points, spin-polarised): from 38 s (bands at 27 k-points) to 60 s (bands at 100 k-points) on 16 vCPUs (AMD EPYC), summing to 2.4 min.", "Together these used 29 vCPU-hours."]}}